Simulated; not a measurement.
{"formula": "Ce3ScO4Br4", "space_group": "Amm2", "property": "magnetic ground state among collinear orders", "method": {"name": "r²SCAN+rVV10", "program": "dft", "known_error": "On compounds of Ce, Yb and the actinides in our tests, it told rightly whether a magnet has a net moment or is an antiferromagnet in 29 of 41, and gave moments to 30 of 43 that have no magnetic order. Its competing phases and elements may have used any of our builds. Put on one zero, their energies agreed within 0.13 meV per atom in nine of ten, but about one magnetic run in fifty ended in another state."}, "notes": ["The moments are spins alone, and a site's is that within a sphere whose radius is about 0.4 of its atom's shortest bond.", "A label such as Ce1 counts that element's sites, in the structure's order.", "r²SCAN leaves the 4f electron of trivalent Ce at the Fermi level, which can make an insulator a metal. A partly filled 4f shell has several states in r²SCAN, and a calculation can end in one that is up to 0.1 eV per atom above the lowest.", "Beside the open 4f shell of trivalent Ce, Eu or Yb, the gap in r²SCAN+rVV10 usually opens at the 4f levels, and was 4 to 8 times too narrow in our tests on five oxides.", "The moment on Ce is the spin alone, without the orbital moment, which opposes the spin and is usually larger."], "caution": "Some of these results are doubtful; see the notes after them.", "values": {"magnetic_order": "antiferromagnetic", "kind_of_order_is_decided_in_this_method": false, "net_moment_μB_per_formula_unit": 0.0, "site_moments_μB": {"Ce1": [0.94, -0.94], "Ce2": [0.92, -0.92]}, "list_of_orders": [{"order": "the ground state's order (spins opposed in half of the Ce1–Ce2 pairs at 3.76 Å, all of the Ce2–Ce2 pairs at 3.94 Å, all at 3.97 Å and half of the Ce1–Ce2 pairs at 6.02 Å)", "energy_meV_per_magnetic_atom": -51}, {"order": "spins opposed in none of the Ce1–Ce2 pairs at 3.76 Å, none of the Ce2–Ce2 pairs at 3.94 Å, all at 3.97 Å and half of the Ce1–Ce2 pairs at 6.02 Å", "energy_meV_per_magnetic_atom": -51}, {"order": "spins opposed in all of the Ce1–Ce2 pairs at 3.76 Å, none of the Ce2–Ce2 pairs at 3.94 Å, none at 3.97 Å and none of the Ce1–Ce2 pairs at 6.02 Å", "energy_meV_per_magnetic_atom": -50}, {"order": "parallel spins", "energy_meV_per_magnetic_atom": 0}]}, "structure": {"cell": {"a": 3.95, "b": 7.918, "c": 15.575}, "sites": [["Ce", "2a", 0, 0, 0], ["Ce", "4e", 0.5, 0.2493, 0.1623], ["Sc", "2a", 0, 0, 0.5289], ["O", "2b", 0.5, 0, 0.0814], ["O", "2b", 0.5, 0, 0.5828], ["O", "4d", 0, 0.2364, 0.5819], ["Br", "2a", 0, 0, 0.2563], ["Br", "2a", 0, 0, 0.7644], ["Br", "4e", 0.5, 0.2348, 0.4109]], "relaxed_in": "r²SCAN+rVV10", "starting_structure": "a calculated one, made by putting other elements into a structure from the Materials Project or the Crystallography Open Database and relaxing it with the learned potential PET-OMat"}, "ground_state": {"method": "r²SCAN+rVV10", "program": "dft", "energy_above_hull_meV_per_atom": 47}, "notes_on_the_results": {"notes": ["By their coarse meshes of k-points, the list's energies can be several meV off.", "The crystal's relaxation moved far from the starting structure.", "The crystal's strongest bonds, judged by their lengths, formed layers before its relaxation, and now form a three-dimensional network.", "The magnetic order is undecided, since the states that were compared may fill their orbitals differently. The values are for the one that ends lowest. Spins are opposed in half of the Ce1–Ce2 pairs at 3.77 Å and in all of the Ce2–Ce2 pairs at 3.95 Å.", "This is the lowest state found from 17 collinear starts. The list's distances and energies, per Ce, are from rougher runs with fewer k-points, on the structure relaxed from parallel spins. With the two compared states relaxed and with the full k-points, this state lies 51 meV per Ce below parallel spins. The list leaves out further states, from −50 up.", "In our runs on such 4f spins, the parallel order and the best opposed one mostly lie within a few meV, so a difference this large probably comes from another filling of the 4f orbitals. So the order is in doubt."]}}